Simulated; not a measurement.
{"material": "ZrZn on β-Ga₂O₃(001)", "family": "contacts to zinc oxide and gallium oxide", "design": {"semiconductor": "beta-Ga2O3", "face": "(001)", "contact": "ZrZn"}, "name": "ZrZn on β-Ga₂O₃(001)", "semiconductor": "beta-Ga2O3", "semiconductor_face": "(001)", "contact": "ZrZn", "contact_structure": "relaxed from COD 1540230", "contact_space_group": "Pm-3m", "spin": "none, so any magnetic order is left out", "terminating_element": null, "segregated_element": null, "method": "Periodic cells of alternating semiconductor and contact, each with two interfaces and its own orientation of the contact, which takes the strain. The learned potential PET-MAD chose each cell's endings and arrangement. The DFT code then relaxed all but the semiconductor's middle in r²SCAN (PAW, 480 eV). A barrier joins r²SCAN's Fermi level to the bulk's HSE06 band edges through the electrostatic potential in that middle. It and the interface energy are means of the cell's two interfaces. The interface energy is against the bulk semiconductor and the strained contact, whose strain energy is the learned potential's, at the chemical potentials given, which are in the middle of any range that is left free, and against the pure element for any added atoms. That with no reservoir has each cell at the potentials that favour it least, of those that the two crystals allow. A relaxation has settled once its forces are under 0.12 eV/Å and the next step promises under 0.03 eV, or once they are under 0.35 eV/Å and two steps have gained under 0.03 eV.", "check_against_measurements": {"summary": "This method failed its comparison with measurements on such contacts. Against published electron barriers of 28 contacts on ZnO and β-Ga₂O₃, it was 0.57 eV off (root mean square), and 0.28 eV too low on average. The difference between two contacts was 0.75 eV off, which is worse than the 0.25 eV of predicting none, as it makes barriers vary with the metal far more than measured ones do. Compounds and interface energies are unchecked. That comparison came before the search was made to favour stoichiometric faces, and a rerun of most of its cases was still worse than predicting none. The calculated gaps of ZnO and β-Ga₂O₃ are only 2.50 and 4.19 eV, against a measured 3.35 (as quoted in Allen's thesis, University of Canterbury, 2008) and 4.88 (as quoted by Mock et al., Physical Review B 96, 245205, 2017), so hole barriers are probably too low. So these values are this method's, and aren't known to be a real contact's.", "properties": {}}, "notes": ["every interface is clean and at 0 K; the search lets the outer 3 to 4 Å of each crystal mix, which for a reactive metal can take up most or all of the contact, as that may be only 11 Å thick", "the search is short and can miss the lowest arrangement, and the barriers have no image lowering or band bending", "the k-mesh is shifted to leave out the zone's centre, so states at a band's very edge aren't sampled; a negative barrier means that the Fermi level lies in the band, and its size is rough", "in choosing the cells, any more or less O than a stoichiometric face has was priced at whichever end of the semiconductor's range of chemical potentials favours it least"], "caution": "Some of these results are doubtful; see the notes after them.", "electron_barrier_eV": -0.02, "hole_barrier_eV": 4.21, "hse06_band_gap_eV": 4.19, "interface_energy_J_per_m2": -2.29, "interface_energy_with_no_reservoir_J_per_m2": -0.4, "values_are": "means over the cells", "cells_without_a_result": 0, "barrier_standard_error_eV": 0.14, "barrier_standard_error_is": "from the 0.27 eV by which such a contact's cells usually scatter", "chemical_potentials_against_the_elements_eV": {"Ga": -2.61, "O": -1.74, "Zr": -0.33, "Zn": -0.33}, "cells": [{"contact_face": "(210)", "contact_strains_percent": [3.5, -2.8], "area_angstrom2": 74.5, "formula": "Ga65O107Zn24Zr27", "electron_barrier_eV": -0.01, "hole_barrier_eV": 4.19, "interface_energy_J_per_m2": -2.31, "rough_electron_barriers_at_the_semiconductors_upper_and_lower_faces_from_the_field_in_its_middle_eV": [-0.22, 0.21], "k_mesh": [4, 4, 1], "largest_force_eV_per_angstrom": 0.053, "relaxation_settled": true, "thickest_mixed_layer_angstrom": 1.8, "contact_atoms": 51, "contact_atoms_over_3.6_angstrom_from_the_semiconductors": 24, "structure_from_the_learned_potential": {"lattice_angstrom": [[4.557, 6.128, 0.0], [-7.596, 6.128, 0.0], [-2.419, -2.24, 37.567]], "species": ["Zr", "Zr", "Zr", "Zn", "Zn", "Zn", "Zn", "Zr", "Ga", "Zr", "Zn", "O", "Zr", "O", "Zr", "Zr", "Zn", "Zr", "O", "O", "O", "O", "O", "O", "O", "Ga", "Ga", "Ga", "O", "Ga", "O", "O", "O", "Ga", "Ga", "Ga", "Ga", "O", "O", "O", "O", "O", "O", "O", "O", "Ga", "Ga", "Ga", "Ga", "O", "O", "O", "O", "Ga", "Ga", "Ga", "Ga", "O", "O", "O", "O", "O", "O", "O", "O", "Ga", "Ga", "Ga", "Ga", "O", "O", "O", "O", "Ga", "Ga", "Ga", "Ga", "O", "O", "O", "O", "O", "O", "O", "O", "Ga", "Ga", "Ga", "Ga", "O", "O", "O", "O", "Ga", "Ga", "Ga", "Ga", "O", "O", "O", "O", "O", "O", "O", "O", "Ga", "Ga", "Ga", "Ga", "O", "O", "O", "O", "Ga", "Ga", "Ga", "Ga", "O", "O", "O", "O", "O", "O", "O", "O", "Ga", "Ga", "Ga", "Ga", "O", "O", "O", "O", "Ga", "Ga", "Ga", "Ga", "O", "O", "O", "O", "O", "O", "O", "O", "Ga", "Ga", "Ga", "Ga", "O", "O", "O", "O", "Ga", "Ga", "Ga", "Ga", "O", "O", "O", "O", "O", "O", "O", "O", "Ga", "Ga", "Ga", "Ga", "O", "O", "O", "O", "Ga", "Ga", "Ga", "Ga", "O", "O", "O", "O", "O", "O", "O", "O", "Zr", "Zr", "Zr", "O", "Zr", "O", "Zr", "Zn", "Zn", "Zr", "Zn", "Zn", "Zn", "Zn", "Zr", "Zr", "Zr", "Zn", "Zn", "Zn", "Zr", "Zr", "Zr", "Zn", "Zn", "Zn", "Zr", "Zr", "Zr", "Zn", "Zn", "Zn", "Zr", "Zr", "Zr", "Zn", "Zn", "Zn"], "cartesian_positions_angstrom": [[-1.343, 4.067, -15.831], [0.925, 1.895, -15.735], [-4.125, 6.159, -15.22], [-1.469, 6.87, -15.324], [-4.147, 9.034, -15.042], [3.679, 5.631, -15.06], [1.122, 4.664, -14.744], [1.156, 7.386, -14.215], [-3.202, 3.936, -13.992], [-1.692, 9.406, -13.725], [-6.503, 6.174, -13.665], [-0.702, 7.642, -13.169], [-0.57, 2.603, -13.009], [2.601, 7.261, -12.756], [2.952, 5.154, -12.486], [-1.581, 5.935, -12.374], [-4.634, 5.019, -12.305], [-4.727, 7.873, -12.238], [-3.264, 9.565, -12.031], [1.558, 3.454, -11.939], [-1.35, 3.979, -11.697], [-3.231, 6.507, -11.246], [-5.944, 6.538, -10.789], [-0.196, 6.209, -10.739], [3.03, 5.864, -10.625], [-0.035, 9.556, -10.46], [-2.984, 9.476, -10.13], [1.402, 3.304, -10.053], [1.425, 8.4, -10.02], [-1.649, 3.313, -9.989], [-0.124, 2.269, -9.989], [-1.495, 8.468, -9.955], [-4.558, 8.506, -9.947], [1.445, 6.524, -9.604], [0.035, 0.4, -9.58], [-4.605, 6.56, -9.419], [-1.425, 6.673, -9.343], [-4.52, 4.694, -8.883], [-2.937, 10.821, -8.882], [1.404, 4.668, -8.844], [-1.599, 4.723, -8.819], [-3.04, 6.807, -8.222], [3.027, 6.707, -8.176], [-6.088, 6.767, -8.121], [0.027, 6.738, -8.087], [-3.055, 4.814, -7.43], [-1.498, 10.96, -7.431], [3.034, 4.879, -7.406], [-0.016, 4.841, -7.367], [-4.566, 9.081, -7.213], [-0.021, 2.918, -7.196], [-3.012, 2.906, -7.188], [-1.512, 9.046, -7.181], [-1.516, 1.891, -6.815], [-3.048, 8.109, -6.804], [0.018, 8.102, -6.785], [-6.083, 8.1, -6.791], [-3.028, 11.311, -6.294], [-4.549, 5.198, -6.29], [1.518, 5.197, -6.274], [-1.543, 5.219, -6.278], [0.002, 7.607, -5.046], [-1.516, 1.465, -5.053], [-3.046, 7.614, -5.064], [-6.076, 7.614, -5.052], [-3.038, 10.878, -4.484], [-4.557, 4.751, -4.484], [1.519, 4.751, -4.484], [-1.519, 4.751, -4.484], [0.0, 3.757, -4.196], [-4.557, 9.885, -4.196], [-3.038, 3.757, -4.196], [-1.519, 9.885, -4.196], [0.0, 1.848, -3.866], [-4.557, 7.976, -3.866], [1.519, 7.976, -3.866], [-1.519, 7.976, -3.866], [-3.038, 12.213, -3.178], [-4.557, 6.085, -3.178], [1.519, 6.085, -3.178], [-1.519, 6.085, -3.178], [0.0, 8.141, -2.462], [-1.519, 2.013, -2.462], [-3.038, 8.141, -2.462], [-6.076, 8.141, -2.462], [0.0, 6.251, -1.775], [3.038, 6.251, -1.775], [-3.038, 6.251, -1.775], [-6.076, 6.251, -1.775], [0.0, 4.341, -1.445], [3.038, 4.341, -1.445], [-3.038, 4.341, -1.445], [-1.519, 10.469, -1.445], [0.0, 9.476, -1.156], [-1.519, 3.348, -1.156], [-3.038, 9.476, -1.156], [1.519, 3.348, -1.156], [0.0, 0.476, -0.616], [-4.557, 6.604, -0.616], [1.519, 6.604, -0.616], [-1.519, 6.604, -0.616], [0.0, 9.008, 0.616], [-1.519, 2.88, 0.616], [-3.038, 9.008, 0.616], [1.519, 2.88, 0.616], [0.0, 0.008, 1.156], [-4.557, 6.136, 1.156], [1.519, 6.136, 1.156], [-1.519, 6.136, 1.156], [0.0, 5.143, 1.445], [3.038, 5.143, 1.445], [-3.038, 5.143, 1.445], [-6.076, 5.143, 1.445], [0.0, 3.233, 1.775], [-4.557, 9.361, 1.775], [-3.038, 3.233, 1.775], [-1.519, 9.361, 1.775], [0.0, 1.343, 2.462], [-4.557, 7.471, 2.462], [1.519, 7.471, 2.462], [-1.519, 7.471, 2.462], [0.0, 9.527, 3.178], [-1.519, 3.399, 3.178], [-3.038, 9.527, 3.178], [1.519, 3.399, 3.178], [0.0, 7.636, 3.866], [-1.519, 1.509, 3.866], [-3.038, 7.636, 3.866], [-6.076, 7.636, 3.866], [0.0, 5.727, 4.196], [3.038, 5.727, 4.196], [-3.038, 5.727, 4.196], [-6.076, 5.727, 4.196], [-4.557, 4.734, 4.484], [-1.519, 4.734, 4.484], [-3.038, 10.861, 4.484], [1.519, 4.734, 4.484], [0.003, 1.872, 5.064], [-4.555, 8.0, 5.046], [1.515, 8.011, 5.056], [-1.523, 8.018, 5.056], [-4.561, 4.325, 6.3], [-1.515, 4.264, 6.29], [-3.021, 10.464, 6.295], [1.505, 4.286, 6.299], [-4.527, 7.461, 6.758], [-0.016, 1.378, 6.796], [-1.517, 7.575, 6.807], [1.496, 7.553, 6.804], [3.01, 6.575, 7.193], [-0.016, 6.577, 7.199], [-3.002, 6.548, 7.218], [-6.074, 6.586, 7.256], [3.042, 4.673, 7.386], [-0.019, 4.671, 7.419], [-3.034, 4.628, 7.426], [-1.511, 10.778, 7.453], [-4.502, 8.85, 8.044], [-1.522, 8.889, 8.156], [-3.064, 2.741, 8.154], [-0.038, 2.68, 8.209], [-3.114, 10.958, 8.869], [-1.496, 4.753, 8.863], [-4.534, 4.848, 8.89], [1.437, 4.753, 8.873], [1.596, 2.798, 9.203], [-3.058, 9.084, 9.516], [-1.582, 2.851, 9.519], [0.004, 9.063, 9.572], [2.968, 7.104, 10.004], [-0.021, 7.144, 10.005], [-3.066, 7.218, 10.044], [-6.149, 7.19, 10.077], [-1.553, 6.156, 10.057], [-4.588, 6.156, 10.218], [4.492, 6.121, 10.215], [1.462, 6.078, 10.21], [-1.561, 9.581, 10.626], [-4.713, 9.303, 10.628], [-3.045, 3.215, 10.764], [-0.295, 3.101, 11.19], [-1.794, 5.474, 11.749], [1.627, 5.281, 11.896], [-3.061, 11.703, 11.995], [-4.606, 5.677, 12.002], [1.556, 3.21, 12.128], [-1.461, 10.332, 12.483], [-1.942, 3.513, 12.484], [-1.197, 8.169, 12.834], [-2.707, 6.782, 13.066], [2.054, 7.718, 13.223], [3.067, 5.852, 13.518], [0.157, 5.184, 13.776], [-4.14, 9.245, 14.046], [0.212, 8.006, 14.31], [-4.036, 4.621, 14.798], [-2.073, 10.049, 15.123], [-6.433, 6.643, 14.987], [-1.491, 2.346, 15.229], [1.113, 3.318, 15.522], [-1.519, 5.332, 15.792], [-3.815, 7.422, 16.012], [1.388, 6.131, 16.374], [-1.215, 8.22, 16.693], [-4.039, 10.352, 16.522], [-3.13, 2.92, 17.405], [-5.601, 4.995, 17.411], [-0.536, 0.789, 17.286], [-0.414, 3.736, 17.924], [-3.018, 5.855, 18.157], [-5.621, 7.976, 18.024], [-0.369, 6.671, 18.776], [-2.911, 8.76, 18.91], [2.136, 4.582, 18.831], [2.326, 7.395, 19.483], [-0.375, 9.609, 19.756], [-2.756, 11.506, 19.716], [-2.135, 4.24, 20.192], [-4.747, 6.359, 20.328], [0.275, 2.203, 20.254], [0.387, 5.184, 21.002], [-2.109, 7.186, 21.239], [-4.342, 9.012, 21.226]]}, "structure_relaxed_in_r2scan": {"lattice_angstrom": [[4.557, 6.128, 0.0], [-7.596, 6.128, 0.0], [-2.508, -2.248, 37.608]], "species": ["Zr", "Zr", "Zr", "Zn", "Zn", "Zn", "Zn", "Zr", "Ga", "Zr", "Zn", "O", "Zr", "O", "Zr", "Zr", "Zn", "Zr", "O", "O", "O", "O", "O", "O", "O", "Ga", "Ga", "Ga", "O", "Ga", "O", "O", "O", "Ga", "Ga", "Ga", "Ga", "O", "O", "O", "O", "O", "O", "O", "O", "Ga", "Ga", "Ga", "Ga", "O", "O", "O", "O", "Ga", "Ga", "Ga", "Ga", "O", "O", "O", "O", "O", "O", "O", "O", "Ga", "Ga", "Ga", "Ga", "O", "O", "O", "O", "Ga", "Ga", "Ga", "Ga", "O", "O", "O", "O", "O", "O", "O", "O", "Ga", "Ga", "Ga", "Ga", "O", "O", "O", "O", "Ga", "Ga", "Ga", "Ga", "O", "O", "O", "O", "O", "O", "O", "O", "Ga", "Ga", "Ga", "Ga", "O", "O", "O", "O", "Ga", "Ga", "Ga", "Ga", "O", "O", "O", "O", "O", "O", "O", "O", "Ga", "Ga", "Ga", "Ga", "O", "O", "O", "O", "Ga", "Ga", "Ga", "Ga", "O", "O", "O", "O", "O", "O", "O", "O", "Ga", "Ga", "Ga", "Ga", "O", "O", "O", "O", "Ga", "Ga", "Ga", "Ga", "O", "O", "O", "O", "O", "O", "O", "O", "Ga", "Ga", "Ga", "Ga", "O", "O", "O", "O", "Ga", "Ga", "Ga", "Ga", "O", "O", "O", "O", "O", "O", "O", "O", "Zr", "Zr", "Zr", "O", "Zr", "O", "Zr", "Zn", "Zn", "Zr", "Zn", "Zn", "Zn", "Zn", "Zr", "Zr", "Zr", "Zn", "Zn", "Zn", "Zr", "Zr", "Zr", "Zn", "Zn", "Zn", "Zr", "Zr", "Zr", "Zn", "Zn", "Zn", "Zr", "Zr", "Zr", "Zn", "Zn", "Zn"], "cartesian_positions_angstrom": [[-1.342, 4.009, -15.883], [0.922, 1.854, -15.807], [-4.058, 6.264, -14.957], [-1.429, 6.773, -15.402], [-4.292, 9.128, -15.063], [3.734, 5.634, -15.068], [1.145, 4.684, -14.838], [1.135, 7.393, -14.203], [-3.103, 3.942, -13.967], [-1.907, 9.17, -13.776], [-6.524, 6.12, -13.656], [-0.639, 7.619, -13.096], [-0.533, 2.596, -13.071], [2.647, 7.235, -12.801], [2.886, 5.139, -12.499], [-1.648, 5.963, -12.401], [-4.712, 4.893, -12.455], [-4.676, 7.792, -12.122], [-3.281, 9.525, -11.978], [1.566, 3.399, -11.925], [-1.306, 3.979, -11.726], [-3.038, 6.547, -10.886], [-5.925, 6.544, -10.723], [-0.175, 6.208, -10.71], [3.025, 5.888, -10.612], [-0.01, 9.591, -10.473], [-2.96, 9.485, -10.12], [1.414, 3.302, -10.051], [1.445, 8.429, -9.985], [-1.624, 3.338, -10.034], [-0.112, 2.285, -9.902], [-1.446, 8.546, -9.825], [-4.544, 8.524, -9.882], [1.414, 6.541, -9.656], [0.032, 0.407, -9.59], [-4.55, 6.555, -9.396], [-1.497, 6.683, -9.432], [-4.515, 4.704, -8.816], [-2.95, 10.834, -8.851], [1.426, 4.667, -8.822], [-1.591, 4.706, -8.793], [-3.031, 6.802, -8.124], [3.03, 6.717, -8.14], [-6.072, 6.767, -8.077], [-0.011, 6.74, -8.089], [-3.051, 4.828, -7.426], [-1.491, 10.982, -7.429], [3.028, 4.897, -7.422], [-0.027, 4.868, -7.402], [-4.565, 9.103, -7.133], [-0.02, 2.943, -7.113], [-3.022, 2.92, -7.107], [-1.512, 9.084, -7.069], [-1.517, 1.904, -6.82], [-3.043, 8.122, -6.789], [0.007, 8.087, -6.807], [-6.084, 8.107, -6.79], [-3.036, 11.328, -6.267], [-4.545, 5.22, -6.251], [1.51, 5.21, -6.257], [-1.539, 5.222, -6.251], [0.0, 7.625, -5.024], [-1.516, 1.486, -5.027], [-3.045, 7.632, -5.026], [-6.075, 7.634, -5.022], [-3.038, 10.878, -4.484], [-4.557, 4.751, -4.484], [1.519, 4.751, -4.484], [-1.519, 4.751, -4.484], [0.0, 3.757, -4.196], [-4.557, 9.885, -4.196], [-3.038, 3.757, -4.196], [-1.519, 9.885, -4.196], [0.0, 1.848, -3.866], [-4.557, 7.976, -3.866], [1.519, 7.976, -3.866], [-1.519, 7.976, -3.866], [-3.038, 12.213, -3.178], [-4.557, 6.085, -3.178], [1.519, 6.085, -3.178], [-1.519, 6.085, -3.178], [0.0, 8.141, -2.462], [-1.519, 2.013, -2.462], [-3.038, 8.141, -2.462], [-6.076, 8.141, -2.462], [0.0, 6.251, -1.775], [3.038, 6.251, -1.775], [-3.038, 6.251, -1.775], [-6.076, 6.251, -1.775], [0.0, 4.341, -1.445], [3.038, 4.341, -1.445], [-3.038, 4.341, -1.445], [-1.519, 10.469, -1.445], [0.0, 9.476, -1.156], [-1.519, 3.348, -1.156], [-3.038, 9.476, -1.156], [1.519, 3.348, -1.156], [0.0, 0.476, -0.616], [-4.557, 6.604, -0.616], [1.519, 6.604, -0.616], [-1.519, 6.604, -0.616], [0.0, 9.008, 0.616], [-1.519, 2.88, 0.616], [-3.038, 9.008, 0.616], [1.519, 2.88, 0.616], [0.0, 0.008, 1.156], [-4.557, 6.136, 1.156], [1.519, 6.136, 1.156], [-1.519, 6.136, 1.156], [0.0, 5.143, 1.445], [3.038, 5.143, 1.445], [-3.038, 5.143, 1.445], [-6.076, 5.143, 1.445], [0.0, 3.233, 1.775], [-4.557, 9.361, 1.775], [-3.038, 3.233, 1.775], [-1.519, 9.361, 1.775], [0.0, 1.343, 2.462], [-4.557, 7.471, 2.462], [1.519, 7.471, 2.462], [-1.519, 7.471, 2.462], [0.0, 9.527, 3.178], [-1.519, 3.399, 3.178], [-3.038, 9.527, 3.178], [1.519, 3.399, 3.178], [0.0, 7.636, 3.866], [-1.519, 1.509, 3.866], [-3.038, 7.636, 3.866], [-6.076, 7.636, 3.866], [0.0, 5.727, 4.196], [3.038, 5.727, 4.196], [-3.038, 5.727, 4.196], [-6.076, 5.727, 4.196], [-4.557, 4.734, 4.484], [-1.519, 4.734, 4.484], [-3.038, 10.861, 4.484], [1.519, 4.734, 4.484], [0.004, 1.862, 5.035], [-4.554, 7.989, 5.011], [1.517, 7.995, 5.031], [-1.521, 7.999, 5.03], [-4.55, 4.304, 6.275], [-1.509, 4.263, 6.269], [-3.018, 10.446, 6.269], [1.51, 4.29, 6.272], [-4.525, 7.463, 6.749], [-0.009, 1.39, 6.8], [-1.512, 7.574, 6.812], [1.506, 7.564, 6.814], [3.02, 6.563, 7.107], [-0.006, 6.57, 7.132], [-2.999, 6.532, 7.126], [-6.072, 6.558, 7.15], [3.052, 4.668, 7.392], [-0.011, 4.664, 7.431], [-3.028, 4.616, 7.444], [-1.5, 10.762, 7.459], [-4.514, 8.855, 7.991], [-1.512, 8.89, 8.129], [-3.043, 2.745, 8.141], [-0.01, 2.704, 8.167], [-3.094, 10.953, 8.837], [-1.477, 4.774, 8.837], [-4.52, 4.85, 8.852], [1.468, 4.769, 8.836], [1.614, 2.788, 9.193], [-3.029, 9.084, 9.529], [-1.55, 2.877, 9.596], [0.05, 9.069, 9.625], [3.012, 7.1, 9.904], [0.001, 7.136, 9.972], [-3.039, 7.208, 9.935], [-6.128, 7.15, 9.944], [-1.535, 6.152, 10.084], [-4.556, 6.173, 10.198], [4.519, 6.113, 10.227], [1.506, 6.106, 10.193], [-1.533, 9.58, 10.608], [-4.687, 9.266, 10.569], [-3.011, 3.224, 10.762], [-0.28, 3.111, 11.139], [-1.794, 5.493, 11.758], [1.721, 5.312, 11.85], [-3.011, 11.713, 11.988], [-4.59, 5.715, 11.961], [1.562, 3.306, 12.094], [-1.385, 10.353, 12.489], [-1.872, 3.569, 12.615], [-1.161, 8.187, 12.848], [-2.628, 6.801, 13.14], [2.121, 7.746, 13.226], [3.12, 5.887, 13.566], [0.198, 5.163, 13.885], [-4.185, 9.236, 14.025], [0.29, 8.009, 14.316], [-4.135, 4.632, 14.807], [-2.143, 9.932, 15.087], [-6.52, 6.474, 15.088], [-1.54, 2.347, 15.363], [1.091, 3.236, 15.549], [-1.637, 5.314, 15.766], [-3.942, 7.394, 16.011], [1.34, 6.115, 16.368], [-1.3, 8.15, 16.64], [-4.051, 10.333, 16.529], [-3.253, 2.902, 17.435], [-5.662, 4.918, 17.376], [-0.6, 0.749, 17.388], [-0.496, 3.694, 17.92], [-3.101, 5.832, 18.16], [-5.652, 7.935, 18.097], [-0.456, 6.634, 18.769], [-2.942, 8.736, 18.931], [2.068, 4.548, 18.827], [2.241, 7.365, 19.504], [-0.442, 9.617, 19.819], [-2.807, 11.44, 19.745], [-2.165, 4.216, 20.204], [-4.824, 6.334, 20.373], [0.224, 2.221, 20.282], [0.318, 5.173, 21.054], [-2.188, 7.179, 21.282], [-4.33, 8.991, 21.294]]}}, {"contact_face": "(111)", "contact_strains_percent": [4.2, -6.6], "area_angstrom2": 74.5, "formula": "Ga65O107Zn24Zr28", "electron_barrier_eV": -0.04, "hole_barrier_eV": 4.22, "interface_energy_J_per_m2": -2.4, "rough_electron_barriers_at_the_semiconductors_upper_and_lower_faces_from_the_field_in_its_middle_eV": [-0.19, 0.11], "k_mesh": [4, 4, 1], "largest_force_eV_per_angstrom": 0.073, "relaxation_settled": true, "thickest_mixed_layer_angstrom": 2.3, "contact_atoms": 52, "contact_atoms_over_3.6_angstrom_from_the_semiconductors": 24, "structure_from_the_learned_potential": {"lattice_angstrom": [[4.557, 6.128, 0.0], [-7.596, 6.128, 0.0], [-0.302, 2.017, 38.152]], "species": ["Zn", "Zn", "Zn", "Zn", "Zn", "Zr", "Zr", "Zn", "Zn", "Zn", "O", "Zr", "O", "Zr", "Zr", "O", "Zr", "Zr", "Zr", "O", "O", "O", "O", "O", "O", "O", "Ga", "O", "Ga", "Ga", "O", "Ga", "O", "O", "Ga", "Ga", "Ga", "Ga", "O", "O", "O", "O", "O", "O", "O", "O", "Ga", "Ga", "Ga", "Ga", "O", "O", "O", "O", "Ga", "Ga", "Ga", "Ga", "O", "O", "O", "O", "O", "O", "O", "O", "Ga", "Ga", "Ga", "Ga", "O", "O", "O", "O", "Ga", "Ga", "Ga", "Ga", "O", "O", "O", "O", "O", "O", "O", "O", "Ga", "Ga", "Ga", "Ga", "O", "O", "O", "O", "Ga", "Ga", "Ga", "Ga", "O", "O", "O", "O", "O", "O", "O", "O", "Ga", "Ga", "Ga", "Ga", "O", "O", "O", "O", "Ga", "Ga", "Ga", "Ga", "O", "O", "O", "O", "O", "O", "O", "O", "Ga", "Ga", "Ga", "Ga", "O", "O", "O", "O", "Ga", "Ga", "Ga", "Ga", "O", "O", "O", "O", "O", "O", "O", "O", "Ga", "Ga", "Ga", "Ga", "O", "O", "O", "O", "Ga", "Ga", "Ga", "Ga", "O", "O", "O", "O", "O", "O", "O", "O", "Ga", "Ga", "Ga", "Ga", "O", "O", "O", "O", "Ga", "Ga", "Ga", "Ga", "O", "O", "O", "O", "O", "O", "O", "O", "Zr", "Zr", "Zr", "Zr", "O", "Zr", "Zn", "Zn", "Zn", "Ga", "Zr", "Zn", "Zr", "Zr", "Zn", "Zn", "Zn", "Zn", "Zr", "Zr", "Zr", "Zr", "Zn", "Zn", "Zn", "Zn", "Zr", "Zr", "Zr", "Zr", "Zn", "Zn", "Zn", "Zn", "Zr", "Zr", "Zr", "Zr"], "cartesian_positions_angstrom": [[-4.923, 7.65, -16.809], [2.908, 5.76, -15.982], [-0.571, 8.893, -15.942], [1.986, 3.515, -15.362], [-1.675, 4.198, -15.362], [-2.645, 6.946, -15.224], [-6.485, 6.237, -14.847], [-1.609, 1.472, -14.487], [-4.158, 4.69, -14.592], [0.609, 5.583, -14.404], [-6.016, 7.449, -13.221], [0.287, 2.967, -13.162], [-2.812, 7.432, -13.179], [-1.709, 9.387, -13.151], [-3.162, 2.876, -12.791], [-0.3, 7.896, -12.701], [2.842, 5.273, -12.608], [-1.268, 6.088, -12.295], [-4.604, 6.229, -12.233], [-1.413, 3.873, -11.921], [1.643, 3.845, -11.795], [-4.714, 4.124, -11.751], [3.01, 6.197, -10.852], [-2.906, 6.125, -10.862], [-0.092, 6.129, -10.658], [-5.9, 6.291, -10.647], [-3.033, 9.61, -10.556], [1.49, 8.496, -10.296], [-1.474, 3.356, -10.09], [1.61, 3.236, -10.041], [0.023, 2.278, -10.07], [-0.093, 9.501, -10.029], [-4.427, 8.423, -9.967], [-1.573, 8.456, -9.943], [0.032, 0.373, -9.616], [1.492, 6.531, -9.609], [-1.536, 6.609, -9.398], [-4.563, 6.636, -9.294], [-3.023, 10.808, -8.936], [1.521, 4.658, -8.868], [-1.537, 4.66, -8.809], [-4.519, 4.7, -8.78], [3.014, 6.762, -8.254], [0.022, 6.754, -8.147], [-3.023, 6.742, -8.106], [-6.096, 6.763, -8.09], [3.05, 4.842, -7.486], [-1.541, 10.968, -7.418], [0.012, 4.839, -7.403], [-3.035, 4.806, -7.364], [-3.033, 2.884, -7.246], [-0.012, 2.914, -7.215], [-4.572, 9.049, -7.208], [-1.5, 9.054, -7.18], [-1.517, 1.899, -6.839], [0.008, 8.065, -6.789], [-3.036, 8.127, -6.795], [-6.09, 8.098, -6.767], [-3.06, 11.311, -6.302], [-4.563, 5.193, -6.272], [1.538, 5.189, -6.297], [-1.51, 5.201, -6.276], [0.003, 7.601, -5.046], [-1.519, 1.484, -5.072], [-3.039, 7.618, -5.058], [-6.081, 7.604, -5.037], [-3.038, 10.878, -4.484], [-4.557, 4.751, -4.484], [1.519, 4.751, -4.484], [-1.519, 4.751, -4.484], [0.0, 3.757, -4.196], [-4.557, 9.885, -4.196], [-3.038, 3.757, -4.196], [-1.519, 9.885, -4.196], [0.0, 1.848, -3.866], [-4.557, 7.976, -3.866], [1.519, 7.976, -3.866], [-1.519, 7.976, -3.866], [-3.038, 12.213, -3.178], [-4.557, 6.085, -3.178], [1.519, 6.085, -3.178], [-1.519, 6.085, -3.178], [0.0, 8.141, -2.462], [-1.519, 2.013, -2.462], [-3.038, 8.141, -2.462], [-6.076, 8.141, -2.462], [0.0, 6.251, -1.775], [3.038, 6.251, -1.775], [-3.038, 6.251, -1.775], [-6.076, 6.251, -1.775], [0.0, 4.341, -1.445], [3.038, 4.341, -1.445], [-3.038, 4.341, -1.445], [-1.519, 10.469, -1.445], [0.0, 9.476, -1.156], [-1.519, 3.348, -1.156], [-3.038, 9.476, -1.156], [1.519, 3.348, -1.156], [0.0, 0.476, -0.616], [-4.557, 6.604, -0.616], [1.519, 6.604, -0.616], [-1.519, 6.604, -0.616], [0.0, 9.008, 0.616], [-1.519, 2.88, 0.616], [-3.038, 9.008, 0.616], [1.519, 2.88, 0.616], [0.0, 0.008, 1.156], [-4.557, 6.136, 1.156], [1.519, 6.136, 1.156], [-1.519, 6.136, 1.156], [0.0, 5.143, 1.445], [3.038, 5.143, 1.445], [-3.038, 5.143, 1.445], [-6.076, 5.143, 1.445], [0.0, 3.233, 1.775], [-4.557, 9.361, 1.775], [-3.038, 3.233, 1.775], [-1.519, 9.361, 1.775], [0.0, 1.343, 2.462], [-4.557, 7.471, 2.462], [1.519, 7.471, 2.462], [-1.519, 7.471, 2.462], [0.0, 9.527, 3.178], [-1.519, 3.399, 3.178], [-3.038, 9.527, 3.178], [1.519, 3.399, 3.178], [0.0, 7.636, 3.866], [-1.519, 1.509, 3.866], [-3.038, 7.636, 3.866], [-6.076, 7.636, 3.866], [0.0, 5.727, 4.196], [3.038, 5.727, 4.196], [-3.038, 5.727, 4.196], [-6.076, 5.727, 4.196], [-4.557, 4.734, 4.484], [-1.519, 4.734, 4.484], [-3.038, 10.861, 4.484], [1.519, 4.734, 4.484], [-0.002, 1.887, 5.054], [-4.559, 8.014, 5.064], [1.521, 8.002, 5.063], [-1.516, 7.997, 5.043], [-4.552, 4.275, 6.286], [-1.521, 4.327, 6.309], [-3.048, 10.411, 6.282], [1.526, 4.317, 6.308], [-1.532, 7.489, 6.765], [1.538, 7.488, 6.788], [0.012, 1.406, 6.793], [-4.565, 7.579, 6.823], [-6.068, 6.562, 7.188], [-3.061, 6.575, 7.204], [3.059, 6.547, 7.213], [0.002, 6.57, 7.239], [-1.53, 10.775, 7.379], [-3.043, 4.679, 7.417], [0.009, 4.642, 7.44], [3.052, 4.619, 7.442], [-1.559, 8.845, 8.068], [0.012, 2.747, 8.121], [-3.023, 2.713, 8.161], [-4.539, 8.875, 8.202], [-4.516, 4.767, 8.838], [-2.996, 10.92, 8.865], [1.521, 4.786, 8.93], [-1.526, 4.808, 8.924], [-0.067, 8.94, 9.249], [-1.475, 2.885, 9.398], [-3.029, 9.036, 9.584], [1.542, 2.956, 9.643], [-6.039, 7.197, 9.933], [3.041, 7.165, 9.953], [0.072, 7.176, 10.025], [-2.98, 7.117, 10.035], [-7.561, 6.194, 10.077], [-4.533, 6.156, 10.082], [1.562, 6.128, 10.205], [-1.445, 6.135, 10.26], [-1.411, 9.276, 10.636], [-0.074, 3.172, 10.743], [-4.494, 9.396, 10.825], [-2.914, 3.282, 11.008], [-4.803, 5.482, 11.767], [-3.01, 11.7, 11.812], [1.691, 5.494, 11.954], [-1.079, 5.526, 11.992], [-0.111, 9.571, 12.127], [-1.301, 3.548, 12.302], [-4.353, 10.406, 12.607], [-6.123, 6.032, 13.283], [-0.035, 7.911, 13.287], [0.462, 6.001, 13.545], [-1.491, 1.44, 14.288], [0.791, 2.459, 14.049], [-2.143, 9.756, 14.422], [-3.306, 5.304, 14.466], [0.505, 8.868, 15.165], [-0.938, 4.14, 15.255], [-4.136, 7.93, 15.239], [3.928, 5.508, 15.794], [1.699, 4.056, 15.581], [-1.502, 6.801, 15.863], [-5.386, 5.342, 16.127], [-1.768, 2.223, 16.704], [0.974, 6.26, 17.086], [0.898, 1.684, 17.046], [-2.22, 9.182, 17.225], [-2.838, 4.8, 17.4], [3.894, 5.972, 18.512], [-4.088, 7.234, 18.009], [0.229, 8.736, 18.261], [-0.249, 4.05, 18.325], [-1.45, 6.561, 19.27], [-1.894, 2.108, 19.405], [2.517, 3.704, 18.499], [-5.625, 5.122, 19.101], [1.419, 5.876, 20.081], [0.835, 1.816, 20.03], [-2.735, 9.236, 20.063], [-3.135, 4.462, 20.446], [-4.23, 7.052, 20.836], [-0.182, 8.351, 21.126], [-0.432, 4.175, 21.33], [4.212, 5.646, 21.312]]}, "structure_relaxed_in_r2scan": {"lattice_angstrom": [[4.557, 6.128, 0.0], [-7.596, 6.128, 0.0], [-0.28, 1.926, 38.067]], "species": ["Zn", "Zn", "Zn", "Zn", "Zn", "Zr", "Zr", "Zn", "Zn", "Zn", "O", "Zr", "O", "Zr", "Zr", "O", "Zr", "Zr", "Zr", "O", "O", "O", "O", "O", "O", "O", "Ga", "O", "Ga", "Ga", "O", "Ga", "O", "O", "Ga", "Ga", "Ga", "Ga", "O", "O", "O", "O", "O", "O", "O", "O", "Ga", "Ga", "Ga", "Ga", "O", "O", "O", "O", "Ga", "Ga", "Ga", "Ga", "O", "O", "O", "O", "O", "O", "O", "O", "Ga", "Ga", "Ga", "Ga", "O", "O", "O", "O", "Ga", "Ga", "Ga", "Ga", "O", "O", "O", "O", "O", "O", "O", "O", "Ga", "Ga", "Ga", "Ga", "O", "O", "O", "O", "Ga", "Ga", "Ga", "Ga", "O", "O", "O", "O", "O", "O", "O", "O", "Ga", "Ga", "Ga", "Ga", "O", "O", "O", "O", "Ga", "Ga", "Ga", "Ga", "O", "O", "O", "O", "O", "O", "O", "O", "Ga", "Ga", "Ga", "Ga", "O", "O", "O", "O", "Ga", "Ga", "Ga", "Ga", "O", "O", "O", "O", "O", "O", "O", "O", "Ga", "Ga", "Ga", "Ga", "O", "O", "O", "O", "Ga", "Ga", "Ga", "Ga", "O", "O", "O", "O", "O", "O", "O", "O", "Ga", "Ga", "Ga", "Ga", "O", "O", "O", "O", "Ga", "Ga", "Ga", "Ga", "O", "O", "O", "O", "O", "O", "O", "O", "Zr", "Zr", "Zr", "Zr", "O", "Zr", "Zn", "Zn", "Zn", "Ga", "Zr", "Zn", "Zr", "Zr", "Zn", "Zn", "Zn", "Zn", "Zr", "Zr", "Zr", "Zr", "Zn", "Zn", "Zn", "Zn", "Zr", "Zr", "Zr", "Zr", "Zn", "Zn", "Zn", "Zn", "Zr", "Zr", "Zr", "Zr"], "cartesian_positions_angstrom": [[-4.884, 7.668, -16.735], [2.775, 5.795, -15.998], [-0.553, 8.884, -15.822], [1.892, 3.565, -15.357], [-1.714, 4.123, -15.49], [-2.636, 6.853, -15.116], [-6.589, 6.256, -14.836], [-1.666, 1.56, -14.603], [-4.251, 4.728, -14.598], [0.474, 5.6, -14.392], [-6.122, 7.424, -13.194], [0.231, 2.98, -13.191], [-2.884, 7.476, -13.106], [-1.743, 9.39, -13.169], [-3.205, 2.957, -12.866], [-0.339, 7.926, -12.584], [2.733, 5.315, -12.745], [-1.288, 6.142, -12.239], [-4.621, 6.299, -12.287], [-1.414, 3.906, -11.918], [1.67, 3.8, -11.838], [-4.688, 4.175, -11.758], [3.002, 6.176, -10.852], [-2.936, 6.176, -10.747], [-0.098, 6.108, -10.584], [-5.9, 6.304, -10.634], [-3.005, 9.576, -10.509], [1.497, 8.496, -10.212], [-1.478, 3.365, -10.113], [1.608, 3.256, -10.08], [0.02, 2.293, -10.021], [-0.077, 9.518, -10.068], [-4.434, 8.454, -9.883], [-1.538, 8.47, -9.828], [0.023, 0.364, -9.704], [1.517, 6.536, -9.636], [-1.526, 6.617, -9.357], [-4.523, 6.622, -9.338], [-3.018, 10.839, -8.883], [1.525, 4.653, -8.845], [-1.532, 4.637, -8.772], [-4.512, 4.688, -8.758], [3.003, 6.761, -8.226], [0.014, 6.74, -8.085], [-3.013, 6.738, -8.054], [-6.04, 6.76, -8.063], [3.061, 4.863, -7.497], [-1.54, 10.997, -7.436], [0.023, 4.838, -7.413], [-3.032, 4.808, -7.371], [-3.03, 2.894, -7.156], [-0.002, 2.918, -7.137], [-4.558, 9.083, -7.112], [-1.503, 9.085, -7.082], [-1.51, 1.896, -6.842], [0.002, 8.072, -6.784], [-3.034, 8.129, -6.79], [-6.07, 8.09, -6.779], [-3.053, 11.346, -6.271], [-4.554, 5.196, -6.249], [1.54, 5.196, -6.274], [-1.505, 5.196, -6.254], [0.002, 7.615, -5.016], [-1.518, 1.498, -5.044], [-3.038, 7.627, -5.026], [-6.076, 7.623, -5.014], [-3.038, 10.878, -4.484], [-4.557, 4.751, -4.484], [1.519, 4.751, -4.484], [-1.519, 4.751, -4.484], [0.0, 3.757, -4.196], [-4.557, 9.885, -4.196], [-3.038, 3.757, -4.196], [-1.519, 9.885, -4.196], [0.0, 1.848, -3.866], [-4.557, 7.976, -3.866], [1.519, 7.976, -3.866], [-1.519, 7.976, -3.866], [-3.038, 12.213, -3.178], [-4.557, 6.085, -3.178], [1.519, 6.085, -3.178], [-1.519, 6.085, -3.178], [0.0, 8.141, -2.462], [-1.519, 2.013, -2.462], [-3.038, 8.141, -2.462], [-6.076, 8.141, -2.462], [0.0, 6.251, -1.775], [3.038, 6.251, -1.775], [-3.038, 6.251, -1.775], [-6.076, 6.251, -1.775], [0.0, 4.341, -1.445], [3.038, 4.341, -1.445], [-3.038, 4.341, -1.445], [-1.519, 10.469, -1.445], [0.0, 9.476, -1.156], [-1.519, 3.348, -1.156], [-3.038, 9.476, -1.156], [1.519, 3.348, -1.156], [0.0, 0.476, -0.616], [-4.557, 6.604, -0.616], [1.519, 6.604, -0.616], [-1.519, 6.604, -0.616], [0.0, 9.008, 0.616], [-1.519, 2.88, 0.616], [-3.038, 9.008, 0.616], [1.519, 2.88, 0.616], [0.0, 0.008, 1.156], [-4.557, 6.136, 1.156], [1.519, 6.136, 1.156], [-1.519, 6.136, 1.156], [0.0, 5.143, 1.445], [3.038, 5.143, 1.445], [-3.038, 5.143, 1.445], [-6.076, 5.143, 1.445], [0.0, 3.233, 1.775], [-4.557, 9.361, 1.775], [-3.038, 3.233, 1.775], [-1.519, 9.361, 1.775], [0.0, 1.343, 2.462], [-4.557, 7.471, 2.462], [1.519, 7.471, 2.462], [-1.519, 7.471, 2.462], [0.0, 9.527, 3.178], [-1.519, 3.399, 3.178], [-3.038, 9.527, 3.178], [1.519, 3.399, 3.178], [0.0, 7.636, 3.866], [-1.519, 1.509, 3.866], [-3.038, 7.636, 3.866], [-6.076, 7.636, 3.866], [0.0, 5.727, 4.196], [3.038, 5.727, 4.196], [-3.038, 5.727, 4.196], [-6.076, 5.727, 4.196], [-4.557, 4.734, 4.484], [-1.519, 4.734, 4.484], [-3.038, 10.861, 4.484], [1.519, 4.734, 4.484], [-0.003, 1.87, 5.025], [-4.558, 8.0, 5.035], [1.52, 7.99, 5.035], [-1.516, 7.988, 5.015], [-4.546, 4.286, 6.267], [-1.525, 4.32, 6.282], [-3.043, 10.41, 6.261], [1.526, 4.3, 6.285], [-1.524, 7.504, 6.768], [1.534, 7.498, 6.793], [0.004, 1.415, 6.798], [-4.566, 7.585, 6.824], [-6.07, 6.56, 7.107], [-3.056, 6.576, 7.129], [3.053, 6.534, 7.13], [0.004, 6.549, 7.151], [-1.526, 10.778, 7.394], [-3.036, 4.687, 7.431], [0.006, 4.628, 7.451], [3.051, 4.615, 7.453], [-1.525, 8.859, 8.04], [-0.026, 2.753, 8.09], [-3.03, 2.729, 8.126], [-4.526, 8.884, 8.167], [-4.525, 4.793, 8.818], [-2.994, 10.938, 8.832], [1.513, 4.784, 8.902], [-1.534, 4.826, 8.878], [-0.049, 8.96, 9.274], [-1.507, 2.887, 9.426], [-3.042, 9.042, 9.592], [1.535, 2.965, 9.691], [-6.038, 7.198, 9.856], [3.029, 7.138, 9.879], [0.072, 7.162, 9.944], [-2.99, 7.122, 9.992], [-7.557, 6.204, 10.086], [-4.54, 6.162, 10.124], [1.552, 6.117, 10.224], [-1.452, 6.15, 10.258], [-1.421, 9.273, 10.601], [-0.094, 3.167, 10.7], [-4.498, 9.427, 10.786], [-2.926, 3.273, 10.943], [-4.813, 5.485, 11.782], [-3.005, 11.725, 11.803], [1.684, 5.497, 11.961], [-1.058, 5.555, 11.962], [-0.137, 9.572, 12.138], [-1.298, 3.587, 12.323], [-4.347, 10.446, 12.626], [-6.14, 6.044, 13.358], [-0.086, 7.965, 13.322], [0.474, 6.02, 13.606], [-1.49, 1.416, 14.277], [0.786, 2.488, 14.024], [-2.127, 9.743, 14.445], [-3.271, 5.338, 14.441], [0.526, 8.889, 15.162], [-1.019, 4.183, 15.219], [-4.159, 8.016, 15.217], [3.844, 5.384, 15.74], [1.529, 4.05, 15.644], [-1.53, 6.802, 15.937], [-5.353, 5.337, 16.095], [-1.722, 2.188, 16.665], [1.006, 6.264, 17.108], [0.92, 1.549, 16.941], [-2.233, 9.204, 17.247], [-2.869, 4.717, 17.451], [3.948, 5.914, 18.524], [-4.07, 7.2, 17.95], [0.184, 8.657, 18.285], [-0.234, 3.968, 18.119], [-1.476, 6.47, 19.254], [-1.872, 2.084, 19.352], [2.489, 3.676, 18.455], [-5.564, 5.052, 19.143], [1.517, 5.853, 20.089], [0.864, 1.704, 19.903], [-2.783, 9.216, 20.062], [-3.094, 4.382, 20.58], [-4.234, 6.993, 20.765], [-0.204, 8.256, 21.074], [-0.319, 4.07, 21.162], [4.235, 5.613, 21.388]]}}, {"contact_face": "(210)", "contact_strains_percent": [3.5, -2.8], "area_angstrom2": 74.5, "formula": "Ga65O104Zn24Zr28", "electron_barrier_eV": -0.02, "hole_barrier_eV": 4.2, "interface_energy_J_per_m2": -1.57, "k_mesh": [4, 4, 1], "largest_force_eV_per_angstrom": 0.097, "relaxation_settled": true, "thickest_mixed_layer_angstrom": 1.4, "contact_atoms": 52, "contact_atoms_over_3.6_angstrom_from_the_semiconductors": 23, "structure_from_the_learned_potential": {"lattice_angstrom": [[4.557, 6.128, 0.0], [-7.596, 6.128, 0.0], [1.107, -0.405, 37.846]], "species": ["Zn", "Zr", "Zr", "Zn", "Zn", "Zn", "Zn", "Zr", "Zn", "Zr", "O", "Zr", "Zr", "O", "Zr", "O", "Ga", "Zr", "Zr", "O", "O", "O", "O", "O", "Ga", "Ga", "Ga", "O", "Ga", "O", "O", "O", "Ga", "Ga", "Ga", "Ga", "O", "O", "O", "O", "O", "O", "O", "O", "Ga", "Ga", "Ga", "Ga", "O", "O", "O", "O", "Ga", "Ga", "Ga", "Ga", "O", "O", "O", "O", "O", "O", "O", "O", "Ga", "Ga", "Ga", "Ga", "O", "O", "O", "O", "Ga", "Ga", "Ga", "Ga", "O", "O", "O", "O", "O", "O", "O", "O", "Ga", "Ga", "Ga", "Ga", "O", "O", "O", "O", "Ga", "Ga", "Ga", "Ga", "O", "O", "O", "O", "O", "O", "O", "O", "Ga", "Ga", "Ga", "Ga", "O", "O", "O", "O", "Ga", "Ga", "Ga", "Ga", "O", "O", "O", "O", "O", "O", "O", "O", "Ga", "Ga", "Ga", "Ga", "O", "O", "O", "O", "Ga", "Ga", "Ga", "Ga", "O", "O", "O", "O", "O", "O", "O", "O", "Ga", "Ga", "Ga", "Ga", "O", "O", "O", "O", "Ga", "Ga", "Ga", "Ga", "O", "O", "O", "O", "O", "O", "O", "O", "Ga", "Ga", "Ga", "Ga", "O", "O", "Ga", "Ga", "O", "Ga", "Ga", "O", "O", "O", "O", "Zr", "O", "Zr", "O", "Zr", "O", "Zr", "Zr", "O", "O", "Zr", "Zn", "Zn", "Zr", "Zn", "Zn", "Zn", "Zn", "Zr", "Zr", "Zr", "Zn", "Zn", "Zn", "Zr", "Zr", "Zr", "Zn", "Zn", "Zn", "Zr", "Zr", "Zr", "Zn", "Zn", "Zn", "Zr", "Zr", "Zr", "Zn", "Zn", "Zn"], "cartesian_positions_angstrom": [[-4.383, 8.366, -16.672], [0.586, 4.407, -16.054], [-2.071, 6.436, -15.818], [0.86, 1.736, -15.612], [-2.213, 3.712, -15.022], [-4.667, 5.408, -15.01], [-2.675, 11.004, -15.049], [2.748, 7.109, -14.846], [0.323, 6.082, -13.982], [-4.174, 8.091, -13.987], [-2.251, 7.173, -13.722], [-0.722, 8.881, -13.689], [-0.012, 3.182, -12.996], [-0.683, 1.109, -12.931], [-6.291, 6.234, -12.606], [-5.853, 8.197, -12.872], [-3.005, 10.031, -12.741], [-2.87, 5.373, -12.615], [2.583, 5.521, -12.31], [-4.43, 3.939, -12.073], [1.149, 4.279, -11.577], [-3.02, 6.234, -10.784], [-6.071, 6.22, -10.659], [2.976, 6.239, -10.516], [-1.549, 3.463, -10.528], [-3.053, 9.534, -10.331], [0.004, 9.484, -10.258], [-1.5, 8.408, -10.109], [1.479, 3.342, -9.991], [-0.048, 2.326, -9.964], [1.51, 8.459, -10.016], [-4.564, 8.492, -9.92], [-4.565, 6.593, -9.54], [0.018, 0.455, -9.449], [-1.672, 6.63, -9.405], [1.666, 6.743, -9.237], [-1.474, 4.735, -8.954], [-4.538, 4.671, -8.928], [-3.025, 10.788, -8.866], [1.502, 4.754, -8.78], [-0.014, 6.804, -8.251], [-3.093, 6.753, -8.125], [-6.061, 6.742, -8.126], [3.113, 6.764, -8.005], [-1.525, 10.945, -7.465], [-0.004, 4.833, -7.448], [-3.046, 4.806, -7.463], [3.043, 4.832, -7.37], [-1.526, 9.02, -7.237], [-3.027, 2.897, -7.222], [0.036, 2.937, -7.168], [-4.578, 9.057, -7.146], [-0.004, 8.097, -6.804], [-6.072, 8.049, -6.782], [-3.054, 8.104, -6.788], [-1.486, 2.019, -6.745], [-3.017, 11.29, -6.282], [-4.558, 5.134, -6.314], [1.499, 5.24, -6.27], [-1.526, 5.171, -6.318], [-0.003, 7.611, -5.064], [-1.517, 1.486, -5.029], [-3.038, 7.6, -5.052], [-6.077, 7.583, -5.038], [-3.038, 10.878, -4.484], [-4.557, 4.751, -4.484], [1.519, 4.751, -4.484], [-1.519, 4.751, -4.484], [0.0, 3.757, -4.196], [-4.557, 9.885, -4.196], [-3.038, 3.757, -4.196], [-1.519, 9.885, -4.196], [0.0, 1.848, -3.866], [-4.557, 7.976, -3.866], [1.519, 7.976, -3.866], [-1.519, 7.976, -3.866], [-3.038, 12.213, -3.178], [-4.557, 6.085, -3.178], [1.519, 6.085, -3.178], [-1.519, 6.085, -3.178], [0.0, 8.141, -2.462], [-1.519, 2.013, -2.462], [-3.038, 8.141, -2.462], [-6.076, 8.141, -2.462], [0.0, 6.251, -1.775], [3.038, 6.251, -1.775], [-3.038, 6.251, -1.775], [-6.076, 6.251, -1.775], [0.0, 4.341, -1.445], [3.038, 4.341, -1.445], [-3.038, 4.341, -1.445], [-1.519, 10.469, -1.445], [0.0, 9.476, -1.156], [-1.519, 3.348, -1.156], [-3.038, 9.476, -1.156], [1.519, 3.348, -1.156], [0.0, 0.476, -0.616], [-4.557, 6.604, -0.616], [1.519, 6.604, -0.616], [-1.519, 6.604, -0.616], [0.0, 9.008, 0.616], [-1.519, 2.88, 0.616], [-3.038, 9.008, 0.616], [1.519, 2.88, 0.616], [0.0, 0.008, 1.156], [-4.557, 6.136, 1.156], [1.519, 6.136, 1.156], [-1.519, 6.136, 1.156], [0.0, 5.143, 1.445], [3.038, 5.143, 1.445], [-3.038, 5.143, 1.445], [-6.076, 5.143, 1.445], [0.0, 3.233, 1.775], [-4.557, 9.361, 1.775], [-3.038, 3.233, 1.775], [-1.519, 9.361, 1.775], [0.0, 1.343, 2.462], [-4.557, 7.471, 2.462], [1.519, 7.471, 2.462], [-1.519, 7.471, 2.462], [0.0, 9.527, 3.178], [-1.519, 3.399, 3.178], [-3.038, 9.527, 3.178], [1.519, 3.399, 3.178], [0.0, 7.636, 3.866], [-1.519, 1.509, 3.866], [-3.038, 7.636, 3.866], [-6.076, 7.636, 3.866], [0.0, 5.727, 4.196], [3.038, 5.727, 4.196], [-3.038, 5.727, 4.196], [-6.076, 5.727, 4.196], [-4.557, 4.734, 4.484], [-1.519, 4.734, 4.484], [-3.038, 10.861, 4.484], [1.519, 4.734, 4.484], [0.0, 1.86, 5.065], [-4.552, 8.002, 5.059], [1.518, 8.004, 5.043], [-1.517, 8.008, 5.035], [-4.56, 4.34, 6.284], [-1.53, 4.307, 6.297], [-3.032, 10.482, 6.306], [1.525, 4.302, 6.305], [1.5, 7.492, 6.768], [-1.502, 7.512, 6.765], [-4.534, 7.527, 6.799], [-0.002, 1.379, 6.807], [-0.005, 6.534, 7.187], [3.022, 6.59, 7.256], [-3.016, 6.585, 7.24], [-6.056, 6.628, 7.281], [-3.044, 4.656, 7.426], [3.044, 4.69, 7.446], [-0.004, 4.63, 7.445], [-1.491, 10.835, 7.453], [-1.473, 8.862, 8.056], [-3.052, 2.691, 8.097], [-0.066, 2.718, 8.143], [-4.544, 8.873, 8.144], [-4.473, 4.788, 8.827], [-2.968, 11.008, 8.858], [1.539, 4.772, 8.891], [-1.455, 4.737, 8.914], [-2.984, 9.088, 9.261], [-1.59, 2.738, 9.368], [0.03, 9.006, 9.484], [1.539, 2.827, 9.519], [0.083, 7.117, 10.026], [-2.98, 7.208, 10.142], [-1.461, 6.115, 10.162], [1.607, 6.06, 10.226], [3.156, 7.111, 10.268], [-4.45, 5.858, 10.426], [-7.268, 5.951, 10.538], [-1.48, 9.378, 10.566], [-2.965, 3.211, 10.642], [-4.317, 9.612, 10.831], [-1.293, 5.358, 11.867], [-2.798, 8.829, 11.961], [1.526, 5.473, 12.023], [1.579, 3.102, 12.342], [-0.615, 2.798, 12.404], [-2.536, 3.848, 12.5], [-4.488, 7.722, 12.66], [-5.623, 5.908, 12.844], [3.324, 7.038, 12.891], [-1.616, 7.616, 13.168], [1.376, 7.942, 13.253], [-0.028, 6.279, 13.36], [-0.887, 9.373, 14.019], [-3.338, 10.699, 14.042], [-3.481, 7.956, 14.675], [1.907, 4.242, 14.912], [-0.561, 3.418, 14.902], [-3.448, 5.173, 14.889], [-6.27, 7.606, 15.077], [1.394, 8.508, 15.506], [3.586, 6.527, 16.093], [-5.932, 4.68, 16.124], [-1.256, 7.833, 16.434], [0.807, 5.901, 16.404], [-4.064, 9.822, 16.766], [-1.725, 4.994, 17.104], [0.821, 2.965, 17.43], [-4.214, 6.931, 17.423], [-4.124, 3.913, 18.044], [-1.885, 2.247, 18.094], [-6.888, 6.112, 18.301], [0.17, 7.305, 18.829], [2.539, 5.371, 18.951], [-2.311, 9.254, 18.792], [-2.384, 6.258, 19.512], [-0.201, 4.557, 19.618], [-5.085, 8.575, 19.569], [-2.709, 3.533, 20.527], [-0.188, 1.681, 20.292], [-5.063, 5.576, 20.328], [-0.756, 8.756, 21.249], [1.572, 6.981, 21.4], [-3.233, 10.893, 20.936]]}, "structure_relaxed_in_r2scan": {"lattice_angstrom": [[4.557, 6.128, 0.0], [-7.596, 6.128, 0.0], [1.162, -0.494, 37.869]], "species": ["Zn", "Zr", "Zr", "Zn", "Zn", "Zn", "Zn", "Zr", "Zn", "Zr", "O", "Zr", "Zr", "O", "Zr", "O", "Ga", "Zr", "Zr", "O", "O", "O", "O", "O", "Ga", "Ga", "Ga", "O", "Ga", "O", "O", "O", "Ga", "Ga", "Ga", "Ga", "O", "O", "O", "O", "O", "O", "O", "O", "Ga", "Ga", "Ga", "Ga", "O", "O", "O", "O", "Ga", "Ga", "Ga", "Ga", "O", "O", "O", "O", "O", "O", "O", "O", "Ga", "Ga", "Ga", "Ga", "O", "O", "O", "O", "Ga", "Ga", "Ga", "Ga", "O", "O", "O", "O", "O", "O", "O", "O", "Ga", "Ga", "Ga", "Ga", "O", "O", "O", "O", "Ga", "Ga", "Ga", "Ga", "O", "O", "O", "O", "O", "O", "O", "O", "Ga", "Ga", "Ga", "Ga", "O", "O", "O", "O", "Ga", "Ga", "Ga", "Ga", "O", "O", "O", "O", "O", "O", "O", "O", "Ga", "Ga", "Ga", "Ga", "O", "O", "O", "O", "Ga", "Ga", "Ga", "Ga", "O", "O", "O", "O", "O", "O", "O", "O", "Ga", "Ga", "Ga", "Ga", "O", "O", "O", "O", "Ga", "Ga", "Ga", "Ga", "O", "O", "O", "O", "O", "O", "O", "O", "Ga", "Ga", "Ga", "Ga", "O", "O", "Ga", "Ga", "O", "Ga", "Ga", "O", "O", "O", "O", "Zr", "O", "Zr", "O", "Zr", "O", "Zr", "Zr", "O", "O", "Zr", "Zn", "Zn", "Zr", "Zn", "Zn", "Zn", "Zn", "Zr", "Zr", "Zr", "Zn", "Zn", "Zn", "Zr", "Zr", "Zr", "Zn", "Zn", "Zn", "Zr", "Zr", "Zr", "Zn", "Zn", "Zn", "Zr", "Zr", "Zr", "Zn", "Zn", "Zn"], "cartesian_positions_angstrom": [[-4.351, 8.373, -16.664], [0.46, 4.404, -16.0], [-2.14, 6.556, -15.846], [0.957, 1.817, -15.54], [-2.195, 3.786, -14.983], [-4.8, 5.384, -15.006], [-2.862, 10.964, -14.974], [2.805, 7.24, -14.929], [0.32, 6.197, -14.024], [-4.201, 8.104, -13.948], [-2.304, 7.116, -13.74], [-0.755, 8.895, -13.683], [0.031, 3.188, -12.968], [-0.677, 1.181, -12.983], [-6.322, 6.259, -12.615], [-5.834, 8.236, -12.717], [-3.052, 10.048, -12.684], [-2.95, 5.343, -12.668], [2.547, 5.623, -12.417], [-4.423, 3.926, -12.033], [1.128, 4.362, -11.563], [-3.022, 6.204, -10.755], [-6.079, 6.196, -10.641], [2.985, 6.233, -10.53], [-1.536, 3.434, -10.501], [-3.026, 9.52, -10.334], [0.019, 9.466, -10.247], [-1.474, 8.388, -10.042], [1.505, 3.354, -10.052], [-0.02, 2.33, -9.927], [1.523, 8.456, -9.95], [-4.553, 8.491, -9.872], [-4.558, 6.585, -9.563], [0.016, 0.452, -9.468], [-1.668, 6.598, -9.429], [1.668, 6.702, -9.273], [-1.481, 4.722, -8.892], [-4.541, 4.66, -8.889], [-3.032, 10.781, -8.821], [1.519, 4.723, -8.763], [0.01, 6.772, -8.204], [-3.078, 6.748, -8.11], [-6.061, 6.734, -8.105], [3.098, 6.758, -8.0], [-1.52, 10.951, -7.47], [-0.0, 4.835, -7.454], [-3.041, 4.814, -7.466], [3.056, 4.824, -7.392], [-1.518, 9.03, -7.161], [-3.029, 2.915, -7.138], [0.03, 2.942, -7.1], [-4.567, 9.056, -7.075], [0.003, 8.076, -6.811], [-6.07, 8.047, -6.791], [-3.046, 8.086, -6.794], [-1.491, 2.001, -6.753], [-3.016, 11.306, -6.259], [-4.555, 5.153, -6.289], [1.511, 5.229, -6.253], [-1.521, 5.186, -6.286], [-0.0, 7.624, -5.037], [-1.516, 1.497, -5.006], [-3.036, 7.612, -5.026], [-6.077, 7.604, -5.016], [-3.038, 10.878, -4.484], [-4.557, 4.751, -4.484], [1.519, 4.751, -4.484], [-1.519, 4.751, -4.484], [0.0, 3.757, -4.196], [-4.557, 9.885, -4.196], [-3.038, 3.757, -4.196], [-1.519, 9.885, -4.196], [0.0, 1.848, -3.866], [-4.557, 7.976, -3.866], [1.519, 7.976, -3.866], [-1.519, 7.976, -3.866], [-3.038, 12.213, -3.178], [-4.557, 6.085, -3.178], [1.519, 6.085, -3.178], [-1.519, 6.085, -3.178], [0.0, 8.141, -2.462], [-1.519, 2.013, -2.462], [-3.038, 8.141, -2.462], [-6.076, 8.141, -2.462], [0.0, 6.251, -1.775], [3.038, 6.251, -1.775], [-3.038, 6.251, -1.775], [-6.076, 6.251, -1.775], [0.0, 4.341, -1.445], [3.038, 4.341, -1.445], [-3.038, 4.341, -1.445], [-1.519, 10.469, -1.445], [0.0, 9.476, -1.156], [-1.519, 3.348, -1.156], [-3.038, 9.476, -1.156], [1.519, 3.348, -1.156], [0.0, 0.476, -0.616], [-4.557, 6.604, -0.616], [1.519, 6.604, -0.616], [-1.519, 6.604, -0.616], [0.0, 9.008, 0.616], [-1.519, 2.88, 0.616], [-3.038, 9.008, 0.616], [1.519, 2.88, 0.616], [0.0, 0.008, 1.156], [-4.557, 6.136, 1.156], [1.519, 6.136, 1.156], [-1.519, 6.136, 1.156], [0.0, 5.143, 1.445], [3.038, 5.143, 1.445], [-3.038, 5.143, 1.445], [-6.076, 5.143, 1.445], [0.0, 3.233, 1.775], [-4.557, 9.361, 1.775], [-3.038, 3.233, 1.775], [-1.519, 9.361, 1.775], [0.0, 1.343, 2.462], [-4.557, 7.471, 2.462], [1.519, 7.471, 2.462], [-1.519, 7.471, 2.462], [0.0, 9.527, 3.178], [-1.519, 3.399, 3.178], [-3.038, 9.527, 3.178], [1.519, 3.399, 3.178], [0.0, 7.636, 3.866], [-1.519, 1.509, 3.866], [-3.038, 7.636, 3.866], [-6.076, 7.636, 3.866], [0.0, 5.727, 4.196], [3.038, 5.727, 4.196], [-3.038, 5.727, 4.196], [-6.076, 5.727, 4.196], [-4.557, 4.734, 4.484], [-1.519, 4.734, 4.484], [-3.038, 10.861, 4.484], [1.519, 4.734, 4.484], [0.003, 1.861, 5.022], [-4.555, 7.988, 5.031], [1.516, 8.0, 5.014], [-1.518, 7.992, 5.008], [-4.557, 4.318, 6.264], [-1.536, 4.326, 6.272], [-3.03, 10.441, 6.267], [1.537, 4.31, 6.281], [1.509, 7.515, 6.772], [-1.512, 7.515, 6.765], [-4.55, 7.553, 6.81], [0.004, 1.41, 6.797], [-0.001, 6.541, 7.107], [3.036, 6.579, 7.123], [-3.033, 6.579, 7.163], [-6.064, 6.604, 7.187], [-3.047, 4.655, 7.441], [3.068, 4.698, 7.463], [0.006, 4.644, 7.436], [-1.501, 10.815, 7.456], [-1.487, 8.855, 8.036], [-3.033, 2.698, 8.087], [-0.067, 2.768, 8.056], [-4.566, 8.883, 8.125], [-4.48, 4.776, 8.808], [-2.976, 10.994, 8.806], [1.551, 4.854, 8.864], [-1.47, 4.776, 8.872], [-3.0, 9.072, 9.269], [-1.538, 2.784, 9.361], [0.026, 9.009, 9.515], [1.532, 2.97, 9.612], [0.07, 7.122, 9.957], [-2.994, 7.171, 10.116], [-1.466, 6.118, 10.19], [1.646, 6.153, 10.221], [3.224, 7.126, 10.065], [-4.432, 5.802, 10.468], [-7.257, 6.098, 10.536], [-1.515, 9.375, 10.548], [-2.949, 3.191, 10.64], [-4.386, 9.512, 10.717], [-1.216, 5.272, 11.836], [-2.882, 8.916, 11.982], [1.582, 5.783, 12.054], [1.392, 2.817, 12.42], [-0.723, 2.704, 12.566], [-2.553, 3.827, 12.53], [-4.47, 7.689, 12.621], [-5.669, 5.923, 12.873], [3.241, 6.922, 13.07], [-1.576, 7.654, 12.996], [1.309, 8.04, 13.386], [-0.063, 6.32, 13.338], [-0.96, 9.274, 14.036], [-3.29, 10.641, 14.176], [-3.614, 7.822, 14.653], [1.923, 4.17, 14.836], [-0.549, 3.356, 14.964], [-3.437, 5.132, 14.836], [-6.303, 7.557, 15.118], [1.325, 8.461, 15.559], [3.583, 6.496, 16.195], [-5.833, 4.597, 16.129], [-1.339, 7.756, 16.387], [0.84, 5.815, 16.423], [-4.012, 9.778, 16.739], [-1.76, 4.967, 17.006], [0.893, 2.968, 17.434], [-4.264, 6.887, 17.472], [-4.07, 3.978, 18.208], [-1.848, 2.298, 18.134], [-6.872, 5.944, 18.321], [0.185, 7.328, 18.816], [2.548, 5.377, 19.02], [-2.274, 9.189, 18.833], [-2.388, 6.175, 19.477], [-0.211, 4.565, 19.571], [-4.987, 8.595, 19.623], [-2.613, 3.472, 20.601], [-0.081, 1.64, 20.234], [-5.102, 5.565, 20.459], [-0.726, 8.782, 21.329], [1.603, 6.916, 21.388], [-3.244, 10.782, 20.981]]}}, {"contact_face": "(111)", "contact_strains_percent": [4.2, -6.6], "area_angstrom2": 74.5, "formula": "Ga64O108Zn24Zr28", "electron_barrier_eV": -0.02, "hole_barrier_eV": 4.21, "interface_energy_J_per_m2": -2.87, "rough_electron_barriers_at_the_semiconductors_upper_and_lower_faces_from_the_field_in_its_middle_eV": [-0.09, 0.05], "k_mesh": [4, 4, 1], "largest_force_eV_per_angstrom": 0.073, "relaxation_settled": true, "thickest_mixed_layer_angstrom": 0.9, "contact_atoms": 52, "contact_atoms_over_3.6_angstrom_from_the_semiconductors": 26, "structure_from_the_learned_potential": {"lattice_angstrom": [[4.557, 6.128, 0.0], [-7.596, 6.128, 0.0], [-4.522, 0.346, 37.902]], "species": ["Zn", "Zn", "Zr", "Zn", "Zn", "Zr", "Zn", "Zr", "Zn", "Zn", "Zn", "O", "Zr", "Zr", "O", "Zr", "Zr", "Zr", "O", "O", "O", "O", "O", "O", "O", "O", "Ga", "O", "Ga", "O", "Ga", "O", "Ga", "O", "Ga", "Ga", "Ga", "Ga", "O", "O", "O", "O", "O", "O", "O", "O", "Ga", "Ga", "Ga", "Ga", "O", "O", "O", "O", "Ga", "Ga", "Ga", "Ga", "O", "O", "O", "O", "O", "O", "O", "O", "Ga", "Ga", "Ga", "Ga", "O", "O", "O", "O", "Ga", "Ga", "Ga", "Ga", "O", "O", "O", "O", "O", "O", "O", "O", "Ga", "Ga", "Ga", "Ga", "O", "O", "O", "O", "Ga", "Ga", "Ga", "Ga", "O", "O", "O", "O", "O", "O", "O", "O", "Ga", "Ga", "Ga", "Ga", "O", "O", "O", "O", "Ga", "Ga", "Ga", "Ga", "O", "O", "O", "O", "O", "O", "O", "O", "Ga", "Ga", "Ga", "Ga", "O", "O", "O", "O", "Ga", "Ga", "Ga", "Ga", "O", "O", "O", "O", "O", "O", "O", "O", "Ga", "Ga", "Ga", "Ga", "O", "O", "O", "O", "Ga", "Ga", "Ga", "Ga", "O", "O", "O", "O", "O", "O", "O", "O", "Ga", "Ga", "Ga", "Ga", "O", "O", "O", "O", "Ga", "Ga", "Ga", "Ga", "O", "O", "O", "O", "O", "O", "O", "O", "Zr", "Zr", "Zr", "Zr", "O", "O", "Zr", "Zn", "Zn", "Zn", "Zn", "Zr", "Zr", "Zr", "Zn", "Zn", "Zn", "Zn", "Zr", "Zr", "Zr", "Zr", "Zn", "Zn", "Zn", "Zn", "Zr", "Zr", "Zr", "Zr", "Zn", "Zn", "Zn", "Zn", "Zr", "Zr", "Zr", "Zr"], "cartesian_positions_angstrom": [[-3.489, 5.739, -16.182], [0.406, 2.933, -16.017], [-2.818, 10.446, -15.688], [0.999, 6.827, -15.808], [-6.14, 6.781, -15.142], [-2.377, 3.135, -15.248], [2.066, 4.546, -14.987], [-1.719, 7.691, -14.9], [-4.849, 4.309, -14.577], [-0.429, 5.16, -14.479], [3.336, 6.732, -14.305], [-2.881, 7.319, -13.19], [-4.305, 8.848, -13.12], [-0.037, 2.844, -13.008], [-5.971, 7.573, -12.928], [-2.811, 5.314, -12.577], [-6.427, 5.441, -12.506], [1.57, 5.916, -12.234], [-4.62, 4.352, -11.89], [1.626, 3.882, -11.858], [-3.092, 10.048, -11.841], [-1.522, 3.832, -11.853], [0.142, 6.262, -10.848], [2.918, 6.255, -10.772], [-2.964, 6.104, -10.692], [-6.143, 6.122, -10.62], [-0.011, 9.558, -10.254], [0.006, 2.291, -10.129], [-3.014, 9.421, -10.083], [-4.531, 8.368, -10.076], [1.556, 3.293, -10.046], [-1.469, 8.454, -10.036], [-1.532, 3.321, -10.066], [1.473, 8.505, -9.989], [-1.459, 6.564, -9.586], [-4.543, 6.494, -9.534], [-0.044, 0.407, -9.513], [1.508, 6.635, -9.407], [-4.558, 4.658, -8.842], [-3.106, 10.78, -8.844], [-1.443, 4.692, -8.857], [1.525, 4.669, -8.837], [-3.018, 6.74, -8.167], [3.042, 6.773, -8.157], [-0.0, 6.761, -8.158], [-6.097, 6.735, -8.142], [-3.036, 4.862, -7.418], [-1.52, 10.978, -7.41], [0.002, 4.835, -7.404], [3.036, 4.812, -7.399], [0.01, 2.906, -7.229], [-4.565, 9.018, -7.22], [-1.536, 9.056, -7.205], [-3.025, 2.933, -7.202], [-3.039, 8.05, -6.812], [-6.078, 8.044, -6.798], [-0.005, 8.11, -6.811], [-1.513, 1.962, -6.788], [-3.047, 11.325, -6.285], [-4.556, 5.2, -6.284], [1.521, 5.2, -6.286], [-1.514, 5.193, -6.286], [0.0, 7.619, -5.066], [-1.517, 1.477, -5.051], [-3.04, 7.607, -5.056], [-6.08, 7.605, -5.047], [-3.038, 10.878, -4.484], [-4.557, 4.751, -4.484], [1.519, 4.751, -4.484], [-1.519, 4.751, -4.484], [0.0, 3.757, -4.196], [-4.557, 9.885, -4.196], [-3.038, 3.757, -4.196], [-1.519, 9.885, -4.196], [0.0, 1.848, -3.866], [-4.557, 7.976, -3.866], [1.519, 7.976, -3.866], [-1.519, 7.976, -3.866], [-3.038, 12.213, -3.178], [-4.557, 6.085, -3.178], [1.519, 6.085, -3.178], [-1.519, 6.085, -3.178], [0.0, 8.141, -2.462], [-1.519, 2.013, -2.462], [-3.038, 8.141, -2.462], [-6.076, 8.141, -2.462], [0.0, 6.251, -1.775], [3.038, 6.251, -1.775], [-3.038, 6.251, -1.775], [-6.076, 6.251, -1.775], [0.0, 4.341, -1.445], [3.038, 4.341, -1.445], [-3.038, 4.341, -1.445], [-1.519, 10.469, -1.445], [0.0, 9.476, -1.156], [-1.519, 3.348, -1.156], [-3.038, 9.476, -1.156], [1.519, 3.348, -1.156], [0.0, 0.476, -0.616], [-4.557, 6.604, -0.616], [1.519, 6.604, -0.616], [-1.519, 6.604, -0.616], [0.0, 9.008, 0.616], [-1.519, 2.88, 0.616], [-3.038, 9.008, 0.616], [1.519, 2.88, 0.616], [0.0, 0.008, 1.156], [-4.557, 6.136, 1.156], [1.519, 6.136, 1.156], [-1.519, 6.136, 1.156], [0.0, 5.143, 1.445], [3.038, 5.143, 1.445], [-3.038, 5.143, 1.445], [-6.076, 5.143, 1.445], [0.0, 3.233, 1.775], [-4.557, 9.361, 1.775], [-3.038, 3.233, 1.775], [-1.519, 9.361, 1.775], [0.0, 1.343, 2.462], [-4.557, 7.471, 2.462], [1.519, 7.471, 2.462], [-1.519, 7.471, 2.462], [0.0, 9.527, 3.178], [-1.519, 3.399, 3.178], [-3.038, 9.527, 3.178], [1.519, 3.399, 3.178], [0.0, 7.636, 3.866], [-1.519, 1.509, 3.866], [-3.038, 7.636, 3.866], [-6.076, 7.636, 3.866], [0.0, 5.727, 4.196], [3.038, 5.727, 4.196], [-3.038, 5.727, 4.196], [-6.076, 5.727, 4.196], [-4.557, 4.734, 4.484], [-1.519, 4.734, 4.484], [-3.038, 10.861, 4.484], [1.519, 4.734, 4.484], [0.0, 1.869, 5.059], [-4.552, 8.004, 5.081], [1.523, 8.005, 5.049], [-1.526, 8.016, 5.067], [-4.57, 4.301, 6.291], [-1.535, 4.257, 6.264], [-3.022, 10.44, 6.317], [1.526, 4.243, 6.278], [-1.516, 7.523, 6.806], [1.522, 7.521, 6.788], [-0.005, 1.399, 6.798], [-4.536, 7.56, 6.837], [0.001, 6.512, 7.09], [3.041, 6.542, 7.202], [-6.065, 6.602, 7.244], [-3.033, 6.561, 7.253], [-0.019, 4.609, 7.358], [3.036, 4.633, 7.399], [-3.04, 4.614, 7.4], [-1.499, 10.807, 7.439], [-3.025, 2.731, 8.102], [-0.008, 2.736, 8.143], [-1.514, 8.857, 8.194], [-4.498, 8.897, 8.234], [-1.521, 4.762, 8.817], [-4.564, 4.784, 8.865], [1.616, 4.758, 8.848], [-2.9, 10.974, 8.97], [-2.97, 9.087, 9.505], [1.417, 2.955, 9.464], [0.041, 8.963, 9.466], [-1.563, 2.933, 9.598], [0.106, 7.061, 9.683], [3.117, 7.167, 9.966], [-2.95, 7.16, 10.064], [-5.9, 7.302, 10.013], [-1.394, 6.104, 10.049], [-4.481, 6.114, 10.118], [-7.436, 6.304, 10.122], [1.605, 6.152, 10.075], [-3.104, 3.196, 10.695], [-0.038, 3.318, 10.766], [-3.903, 9.344, 11.129], [-1.196, 8.975, 11.053], [1.536, 5.295, 11.686], [-1.402, 5.944, 11.882], [-4.509, 5.467, 11.852], [-2.725, 12.074, 11.948], [-2.537, 7.802, 12.349], [-4.245, 10.849, 12.416], [-4.201, 3.499, 12.459], [-0.26, 4.283, 12.606], [-2.214, 3.579, 13.185], [-4.374, 7.761, 13.284], [-5.737, 6.283, 13.403], [-2.072, 9.782, 14.242], [1.547, 5.757, 14.488], [-2.398, 5.323, 14.588], [0.321, 2.111, 14.447], [-2.222, 2.398, 14.96], [-4.826, 9.246, 14.823], [-0.629, 7.394, 15.185], [-4.572, 4.259, 15.436], [4.059, 5.747, 15.442], [0.004, 4.191, 15.95], [-3.664, 6.995, 16.116], [-6.432, 7.611, 16.918], [1.651, 6.254, 17.152], [-2.459, 4.748, 17.284], [-2.303, 9.427, 16.979], [-1.313, 2.252, 17.998], [-1.044, 6.961, 17.967], [-5.174, 5.276, 17.828], [-4.989, 9.791, 17.783], [-3.716, 7.398, 18.96], [-3.379, 11.888, 18.804], [0.135, 4.429, 19.047], [0.588, 8.946, 18.864], [-6.553, 7.952, 19.88], [1.784, 6.384, 20.152], [-2.544, 5.01, 20.245], [-2.07, 9.483, 19.768], [-0.88, 7.174, 20.82], [-5.338, 5.554, 20.679], [-4.73, 9.778, 20.706], [-1.42, 2.542, 21.008]]}, "structure_relaxed_in_r2scan": {"lattice_angstrom": [[4.557, 6.128, 0.0], [-7.596, 6.128, 0.0], [-4.558, 0.322, 37.842]], "species": ["Zn", "Zn", "Zr", "Zn", "Zn", "Zr", "Zn", "Zr", "Zn", "Zn", "Zn", "O", "Zr", "Zr", "O", "Zr", "Zr", "Zr", "O", "O", "O", "O", "O", "O", "O", "O", "Ga", "O", "Ga", "O", "Ga", "O", "Ga", "O", "Ga", "Ga", "Ga", "Ga", "O", "O", "O", "O", "O", "O", "O", "O", "Ga", "Ga", "Ga", "Ga", "O", "O", "O", "O", "Ga", "Ga", "Ga", "Ga", "O", "O", "O", "O", "O", "O", "O", "O", "Ga", "Ga", "Ga", "Ga", "O", "O", "O", "O", "Ga", "Ga", "Ga", "Ga", "O", "O", "O", "O", "O", "O", "O", "O", "Ga", "Ga", "Ga", "Ga", "O", "O", "O", "O", "Ga", "Ga", "Ga", "Ga", "O", "O", "O", "O", "O", "O", "O", "O", "Ga", "Ga", "Ga", "Ga", "O", "O", "O", "O", "Ga", "Ga", "Ga", "Ga", "O", "O", "O", "O", "O", "O", "O", "O", "Ga", "Ga", "Ga", "Ga", "O", "O", "O", "O", "Ga", "Ga", "Ga", "Ga", "O", "O", "O", "O", "O", "O", "O", "O", "Ga", "Ga", "Ga", "Ga", "O", "O", "O", "O", "Ga", "Ga", "Ga", "Ga", "O", "O", "O", "O", "O", "O", "O", "O", "Ga", "Ga", "Ga", "Ga", "O", "O", "O", "O", "Ga", "Ga", "Ga", "Ga", "O", "O", "O", "O", "O", "O", "O", "O", "Zr", "Zr", "Zr", "Zr", "O", "O", "Zr", "Zn", "Zn", "Zn", "Zn", "Zr", "Zr", "Zr", "Zn", "Zn", "Zn", "Zn", "Zr", "Zr", "Zr", "Zr", "Zn", "Zn", "Zn", "Zn", "Zr", "Zr", "Zr", "Zr", "Zn", "Zn", "Zn", "Zn", "Zr", "Zr", "Zr", "Zr"], "cartesian_positions_angstrom": [[-3.781, 5.747, -15.901], [0.432, 3.034, -16.088], [-2.718, 10.545, -15.591], [1.014, 6.989, -15.534], [-6.144, 6.984, -15.117], [-2.288, 3.31, -15.341], [2.093, 4.611, -15.022], [-1.794, 7.646, -14.88], [-4.838, 3.994, -14.334], [-0.388, 5.248, -14.406], [3.399, 6.755, -14.224], [-2.902, 7.339, -13.13], [-4.26, 8.891, -13.131], [-0.043, 2.963, -13.018], [-5.954, 7.632, -12.981], [-2.712, 5.312, -12.613], [-6.543, 5.543, -12.585], [1.559, 5.936, -12.27], [-4.589, 4.394, -11.985], [1.612, 3.911, -11.828], [-3.125, 10.089, -11.804], [-1.447, 3.883, -11.752], [0.153, 6.295, -10.771], [2.907, 6.266, -10.671], [-2.948, 6.093, -10.658], [-6.144, 6.12, -10.625], [-0.005, 9.613, -10.335], [0.019, 2.31, -9.996], [-3.008, 9.446, -10.086], [-4.526, 8.393, -10.006], [1.561, 3.315, -10.048], [-1.451, 8.498, -10.01], [-1.519, 3.331, -10.018], [1.462, 8.558, -9.929], [-1.436, 6.586, -9.628], [-4.536, 6.498, -9.59], [-0.056, 0.408, -9.548], [1.508, 6.667, -9.404], [-4.56, 4.671, -8.837], [-3.092, 10.785, -8.8], [-1.447, 4.706, -8.792], [1.522, 4.659, -8.779], [-3.022, 6.755, -8.139], [3.031, 6.773, -8.095], [0.01, 6.773, -8.117], [-6.099, 6.736, -8.117], [-3.032, 4.89, -7.44], [-1.517, 10.998, -7.432], [0.004, 4.86, -7.4], [3.035, 4.837, -7.4], [0.008, 2.934, -7.115], [-4.566, 9.045, -7.123], [-1.536, 9.08, -7.13], [-3.023, 2.964, -7.118], [-3.04, 8.059, -6.814], [-6.079, 8.046, -6.805], [-0.003, 8.126, -6.815], [-1.515, 1.969, -6.777], [-3.044, 11.339, -6.256], [-4.554, 5.209, -6.263], [1.521, 5.224, -6.25], [-1.515, 5.222, -6.252], [0.002, 7.643, -5.04], [-1.519, 1.492, -5.016], [-3.038, 7.627, -5.029], [-6.079, 7.62, -5.022], [-3.038, 10.878, -4.484], [-4.557, 4.751, -4.484], [1.519, 4.751, -4.484], [-1.519, 4.751, -4.484], [0.0, 3.757, -4.196], [-4.557, 9.885, -4.196], [-3.038, 3.757, -4.196], [-1.519, 9.885, -4.196], [0.0, 1.848, -3.866], [-4.557, 7.976, -3.866], [1.519, 7.976, -3.866], [-1.519, 7.976, -3.866], [-3.038, 12.213, -3.178], [-4.557, 6.085, -3.178], [1.519, 6.085, -3.178], [-1.519, 6.085, -3.178], [0.0, 8.141, -2.462], [-1.519, 2.013, -2.462], [-3.038, 8.141, -2.462], [-6.076, 8.141, -2.462], [0.0, 6.251, -1.775], [3.038, 6.251, -1.775], [-3.038, 6.251, -1.775], [-6.076, 6.251, -1.775], [0.0, 4.341, -1.445], [3.038, 4.341, -1.445], [-3.038, 4.341, -1.445], [-1.519, 10.469, -1.445], [0.0, 9.476, -1.156], [-1.519, 3.348, -1.156], [-3.038, 9.476, -1.156], [1.519, 3.348, -1.156], [0.0, 0.476, -0.616], [-4.557, 6.604, -0.616], [1.519, 6.604, -0.616], [-1.519, 6.604, -0.616], [0.0, 9.008, 0.616], [-1.519, 2.88, 0.616], [-3.038, 9.008, 0.616], [1.519, 2.88, 0.616], [0.0, 0.008, 1.156], [-4.557, 6.136, 1.156], [1.519, 6.136, 1.156], [-1.519, 6.136, 1.156], [0.0, 5.143, 1.445], [3.038, 5.143, 1.445], [-3.038, 5.143, 1.445], [-6.076, 5.143, 1.445], [0.0, 3.233, 1.775], [-4.557, 9.361, 1.775], [-3.038, 3.233, 1.775], [-1.519, 9.361, 1.775], [0.0, 1.343, 2.462], [-4.557, 7.471, 2.462], [1.519, 7.471, 2.462], [-1.519, 7.471, 2.462], [0.0, 9.527, 3.178], [-1.519, 3.399, 3.178], [-3.038, 9.527, 3.178], [1.519, 3.399, 3.178], [0.0, 7.636, 3.866], [-1.519, 1.509, 3.866], [-3.038, 7.636, 3.866], [-6.076, 7.636, 3.866], [0.0, 5.727, 4.196], [3.038, 5.727, 4.196], [-3.038, 5.727, 4.196], [-6.076, 5.727, 4.196], [-4.557, 4.734, 4.484], [-1.519, 4.734, 4.484], [-3.038, 10.861, 4.484], [1.519, 4.734, 4.484], [-0.002, 1.852, 5.036], [-4.55, 7.979, 5.043], [1.519, 7.98, 5.023], [-1.525, 7.993, 5.031], [-4.578, 4.275, 6.255], [-1.526, 4.236, 6.237], [-3.026, 10.42, 6.272], [1.529, 4.23, 6.246], [-1.523, 7.513, 6.796], [1.513, 7.492, 6.791], [-0.006, 1.423, 6.823], [-4.546, 7.565, 6.838], [-0.014, 6.483, 7.024], [3.045, 6.52, 7.123], [-6.07, 6.574, 7.134], [-3.041, 6.533, 7.172], [-0.002, 4.567, 7.39], [3.038, 4.603, 7.413], [-3.048, 4.577, 7.383], [-1.518, 10.787, 7.424], [-3.07, 2.715, 8.064], [-0.0, 2.734, 8.157], [-1.543, 8.852, 8.134], [-4.488, 8.9, 8.151], [-1.574, 4.746, 8.771], [-4.591, 4.78, 8.819], [1.534, 4.785, 8.796], [-2.936, 10.965, 8.891], [-2.993, 9.081, 9.576], [1.502, 3.011, 9.652], [-0.031, 8.968, 9.447], [-1.573, 2.93, 9.629], [0.012, 7.068, 9.634], [3.046, 7.154, 9.903], [-3.066, 7.172, 10.046], [-5.981, 7.256, 9.916], [-1.515, 6.14, 9.939], [-4.561, 6.097, 10.122], [-7.512, 6.284, 10.079], [1.512, 6.164, 10.067], [-3.178, 3.127, 10.664], [-0.074, 3.333, 10.769], [-4.473, 9.516, 10.739], [-1.428, 8.982, 10.926], [1.384, 5.423, 11.736], [-1.507, 5.798, 11.72], [-4.596, 5.385, 11.805], [-2.782, 11.98, 11.873], [-2.354, 7.55, 12.519], [-4.395, 10.841, 12.283], [-4.204, 3.476, 12.484], [-0.334, 4.309, 12.672], [-2.248, 3.501, 13.141], [-4.271, 7.666, 13.145], [-5.804, 6.298, 13.324], [-2.032, 9.827, 14.205], [1.509, 5.691, 14.485], [-2.238, 5.379, 14.689], [0.373, 2.146, 14.419], [-2.187, 2.431, 14.959], [-4.693, 9.135, 14.682], [-0.568, 7.525, 15.185], [-4.532, 4.412, 15.458], [4.014, 5.736, 15.296], [0.126, 4.086, 16.102], [-3.462, 7.033, 16.183], [-6.301, 7.326, 16.821], [1.837, 6.314, 17.097], [-2.426, 4.716, 17.361], [-2.37, 9.697, 16.948], [-1.077, 2.298, 17.908], [-1.099, 7.074, 17.873], [-5.049, 5.189, 18.038], [-5.133, 9.757, 17.711], [-3.648, 7.548, 18.97], [-3.443, 11.823, 18.922], [0.163, 4.629, 19.029], [0.7, 8.821, 18.854], [-6.553, 8.067, 19.545], [1.772, 6.428, 20.281], [-2.632, 5.007, 20.212], [-1.904, 9.573, 19.729], [-0.985, 7.142, 20.861], [-5.327, 5.804, 20.69], [-4.802, 9.685, 20.741], [-1.296, 2.636, 20.97]]}}], "notes_on_the_results": {"notes": ["in cells 1, 2, 3 and 4 one or more of the contact's atoms have at least four O neighbours, as in their oxide, which the mixed layer's thickness can miss; the barrier is that of this reacted interface", "in cells 1, 2, 3 and 4 the two interfaces together hold much more O than the semiconductor's formula gives, as the search could add and remove atoms; a real contact with less O to draw on could have another barrier", "at electron barriers under 0.31 eV the Fermi level is inside r²SCAN's own conduction band, whose electrons may hold the barrier up", "in 2 of its 4 cells the two crystals have mixed, so the interface isn't abrupt: the barrier there is that of the mixed layer found, and not of the contact's own crystal and face, and the interface energy includes the heat of that reaction, as far as this thin cell and short search let it go", "the search could add or remove atoms at the chemical potentials given, as if from a reservoir, and the interface energy includes what that gained; had the two crystals been their only source, with pure elements left over, the same cells would give −0.40 J/m², or less if those elements reacted in turn", "the valence edge is the highest level on the k-mesh, without spin–orbit coupling, so the gap and the hole barrier may be a little over this method's converged values"]}, "run_times": ["structure search with the learned potential PET-MAD, 4 runs (221 to 224 atoms): 748 to 1,204 s each on 16 vCPUs (AMD EPYC, Intel Xeon).", "r²SCAN relaxation, 4 runs (221 to 224 atoms): 384 to 816 s each on 16 vCPUs (Intel Xeon).", "r²SCAN single point (223 atoms): 486 s on 60 vCPUs (AMD EPYC).", "r²SCAN single point, 3 runs (221 to 224 atoms): 187 to 306 s each on 60 vCPUs (AMD EPYC, Intel Xeon)."]}